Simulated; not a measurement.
{"formula": "Co2AsP", "space_group": "Pmc2_1", "property": "relaxed structure and formation energy", "method": {"name": "r²SCAN", "program": "dft", "known_error": "On magnetic metals in our tests, it missed measured formation enthalpies by 0.08 eV per atom and volumes by 2% on average. Its competing phases and elements may have used any of our builds. Put on one zero, their energies agreed within 0.13 meV per atom in nine of ten, but about one magnetic run in fifty ended in another state."}, "notes": ["A learned potential took the relaxation's first steps, and DFT finished it. No distortion of lower symmetry was looked for, except any that an order of spins or orbitals brings, so the crystal may be unstable against one.", "The hull is built from a list of measured and predicted phases of these elements, in the same method. Most of those were relaxed by a learned potential and then loosely by DFT, which in a few left the potential's cell as it was.", "In our tests the cohesive energies of 22 transition metals missed by 0.4 eV per atom on average, and a compound carries its elements' errors in proportion.", "The states at the Fermi level are averaged over about 0.1 eV.", "A label such as Co1 counts that element's sites, in the structure's order.", "Our list of phases has no other structure of this formula, so none was compared.", "r²SCAN puts the magnetic metals Cr, Fe and Co too low in energy beside many of their compounds, so one that has been made can seem unstable, most of all where that element is among its competing phases. In our tests, the formation energies of CoSb, Co₂P, Zr₂Co, HfCo₂, FeGe, FeSi and Cr₃Si lay about 0.1 to 0.2 eV per atom above measured ones, but those of Pt's alloys with Cr or Fe (CrPt₃, FePt, FePt₃ and Fe₃Pt) lay about as far below."], "caution": "Some of these results are doubtful; see the notes after them.", "values": {"formation_energy_eV_per_atom": -0.319, "energy_above_hull_meV_per_atom": 88, "cohesive_energy_eV_per_atom": 4.25, "band_gap_eV": 0.0, "states_at_fermi_level_per_eV_per_atom": 0.33, "unenhanced_sommerfeld_coefficient_mJ_per_K2_per_mol_of_atoms": 0.79, "density_g_per_cm3": 7.56, "volume_Å3_per_atom": 12.29, "magnetic_order": "ferromagnetic", "kind_of_order_is_decided_in_this_method": true, "net_moment_μB_per_formula_unit": 0.61, "dimensions_of_bonding": 3, "is_polar": true, "nearest_neighbours_Å": {"Co–P": 2.17, "Co–As": 2.29}, "neighbours": {"Co1": "4 P (2 at 2.29 and 2 at 2.37 Å), 2 As at 2.29 and 2.37 Å and 4 Co (2 at 2.60 and 2 at 2.85 Å) [CoP₄As₂ octahedron, angles 75 to 102°]", "Co2": "2 P at 2.17 and 2.53 Å, 4 As (2 at 2.32 and 2 at 2.40 Å) and 4 Co (2 at 2.64 and 2 at 2.85 Å) [CoP₂As₄ octahedron, uneven bonds, angles 71 to 105°]", "As": "6 Co at 2.29 to 2.40 Å", "P": "6 Co at 2.17 to 2.53 Å"}, "lowest_mixture_of_other_formulas": [{"formula": "Co2P", "space_group": "Fm-3m", "share_of_atoms": 0.5, "formation_energy_eV_per_atom": -0.455, "structure_is_by_analogy": true}, {"formula": "CoAs3", "space_group": "Im-3", "share_of_atoms": 0.333, "formation_energy_eV_per_atom": -0.285, "structure_is_from": "the Materials Project"}, {"formula": "CoP", "space_group": "Pnma", "share_of_atoms": 0.167, "formation_energy_eV_per_atom": -0.505, "structure_is_from": "the Materials Project"}], "energy_above_that_mixture_meV_per_atom": 88}, "structure": {"cell": {"a": 3.354, "b": 5.733, "c": 5.113}, "sites": [["Co", "2a", 0, 0.0398, 0], ["Co", "2b", 0.5, 0.4413, 0.0103], ["As", "2a", 0, 0.3345, 0.6964], ["P", "2b", 0.5, 0.1615, 0.2962]], "relaxed_in": "r²SCAN", "before_relaxation": {"source": "a calculated one from the Open Quantum Materials Database", "space_group": "Pmc2_1", "cell": {"a": 3.361, "b": 5.71, "c": 5.174}, "sites": [["Co", "2a", 0, 0.0467, 0], ["Co", "2b", 0.5, 0.4356, 0.0044], ["As", "2a", 0, 0.3359, 0.6898], ["P", "2b", 0.5, 0.1594, 0.2951]]}}, "notes_on_the_results": {"notes": ["Through its 2 As and 4 P, Co1 shares faces with 2 Co, edges with 6 Co, and corners with 12 Co (Co–P/As–Co 121 to 133°). Through its 4 As and 2 P, Co2 shares faces with 2 Co, edges with 6 Co, and corners with 12 Co (Co–P/As–Co 121 to 133°).", "The formation energy is relative to ferromagnetic fcc Co (lower in r²SCAN than its usual form), black As (not its usual form) and black P (measured enthalpies usually start from red P or else from white P, which lies higher).", "The Co₂P in the mixture lies 50 meV per atom below a measured form, which is in space group Pnma (COD 9009202).", "DFT often gives a metal weak moments that the real one lacks, so this one's may not be real."]}, "run_times": {"relaxation_and_ground_state": ["The learned potential PET-OMat, first guess at the structure, which DFT may not use (8 atoms): 9 s on 4 vCPUs (AMD EPYC).", "r²SCAN single point, 8 runs (8 atoms): from 16 s (450 k-points, light settings) to 43 s (924 k-points) on 4 vCPUs (Intel Xeon), summing to 4.5 min.", "r²SCAN single point, 15 runs (spin-polarised): from 13 s (16 atoms, 224 k-points, light settings) to 1.9 min (16 atoms, 240 k-points, light settings) on 16 vCPUs, summing to 9.4 min.", "r²SCAN relaxation, 10 runs: from 19 s (8 atoms, 400 k-points, 8 steps) to 6.8 min (16 atoms, 6×6×6 k-mesh, spin-polarised, 11 steps) on 16 vCPUs (Intel Xeon), summing to 20 min.", "r²SCAN single point, 2 runs (8 atoms, 450 k-points, spin-polarised, light settings): 95 s to 2.7 min each on 16 vCPUs (Intel Xeon).", "r²SCAN single point (8 atoms, 450 k-points, spin-polarised, light settings): 5.9 min on 4 vCPUs (Intel Xeon).", "r²SCAN single point with band energies (8 atoms, 840 k-points, bands at 360 k-points, spin-polarised): 36 s on 16 vCPUs (Intel Xeon).", "Together these used 9.8 vCPU-hours."]}}